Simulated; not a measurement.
{"formula": "Na2MnNpTe4", "space_group": "P2/m", "property": "electric field gradients and quadrupole couplings", "method": {"name": "r²SCAN+rVV10", "program": "dft", "known_error": "In our tests on 74 crystals, none a known magnet or with a U, 83 quadrupole couplings lay typically 10% from the measured ones, but small ones can be far off, and in four salts with nearly degenerate d orbitals Fe's Mössbauer splittings were mostly 1.6 to 3 times too large."}, "notes": ["The gradients are for atoms at rest. Vzz is the tensor's principal value of largest size. A coupling is the size of eQVzz/h, for the isotope's tabulated quadrupole moment Q (Stone, IAEA, INDC(NDS)-0833, 2021). A site's number counts its element's sites in the structure's order.", "Spin–orbit coupling is left out, which can move the gradients at and beside Np and Te. In our tests it moved some heavy elements' by next to nothing, and Bi's in Bi₂Se₃ by over half.", "The gradients are those of the magnetic state, whose order, uneven filling of the orbitals or slight distortion can give a site a gradient or an asymmetry that the structure's symmetry forbids. Where it makes a site's atoms differ, the largest is given. An NQR line leaves out the hyperfine field of that order, which would split it.", "The remaining notes are on the crystal's structure and ground state.", "A partly filled 5f shell has several states in r²SCAN, and a calculation can end in one that is up to 0.1 eV per atom above the lowest, with another gap and another ranking of the magnetic orders. In our tests, r²SCAN's volumes for metals with moments on uranium, plutonium or americium ran from 6% too small to 15% too large.", "The ground state's moments on neptunium are the spins alone, without the orbital moments that spin–orbit coupling brings. The real moments on neptunium, and their order, may be quite different, and in many such metals they vanish.", "DFT can miss strong correlation in the 5f bands of neptunium, so the real states at the Fermi level may be quite different.", "r²SCAN+rVV10 can give a metal moments that are too large, or that the real one lacks, and can choose the wrong order."], "caution": "Some of these results are doubtful; see the notes after them.", "structure": {"cell": {"a": 7.586, "b": 4.271, "c": 7.822, "beta": 108.93}, "sites": [["Na", "1a", 0, 0, 0], ["Na", "1e", 0.5, 0.5, 0], ["Mn", "1f", 0, 0.5, 0.5], ["Np", "1g", 0.5, 0, 0.5], ["Te", "2m", 0.2166, 0, 0.7119], ["Te", "2n", 0.2486, 0.5, 0.2592]], "relaxed_in": "r²SCAN+rVV10", "starting_structure": "a calculated one from the Alexandria database"}, "values": {"sites": {"Na1": {"Vzz_1e21_V_per_m2": -0.16, "asymmetry": 0.88, "Vzz_axis": "at 46° to its shortest bond (to Te)", "isotope": "23Na", "quadrupole_coupling_size_MHz": 0.407, "highest_NQR_line_MHz": 0.229}, "Na2": {"Vzz_1e21_V_per_m2": -0.41, "asymmetry": 0.29, "Vzz_axis": "towards a neighbouring Te", "isotope": "23Na", "quadrupole_coupling_size_MHz": 1.03, "highest_NQR_line_MHz": 0.522}, "Mn": {"Vzz_1e21_V_per_m2": 2.19, "asymmetry": 0.4, "isotope": "55Mn", "quadrupole_coupling_size_MHz": 17.5, "highest_NQR_line_MHz": 5.1}, "Np": {"Vzz_1e21_V_per_m2": null}, "Te1": {"Vzz_1e21_V_per_m2": -19.9, "asymmetry": 0.32}, "Te2": {"Vzz_1e21_V_per_m2": 11.2, "asymmetry": 0.3}}}, "ground_state": {"method": "r²SCAN+rVV10", "program": "dft", "energy_above_hull_meV_per_atom": 47, "magnetic_order": "ferromagnetic"}, "notes_on_the_results": {"notes": ["In 10²¹ V/m², Vzz comes out as +7.77 (asymmetry 0.36) at Np. That isn't given as a value, since the f shell may be partly filled, and this calculation can't be relied on for which of its orbitals are filled.", "At Mn, Te1 and Te2, a coarser mesh of k-points may change the gradient by up to a quarter, or by 0.04 × 10²¹ V/m² where it is small.", "Where the asymmetry is near 1, Vzz's sign and axis say little.", "The remaining notes are on the crystal's structure and ground state.", "The gap depends on the magnetic order: on the k-points of the final runs in r²SCAN+rVV10, an order with opposed spins at +9.8 meV per Mn or Np atom has a gap of about 0.3 eV, where the given order has none."]}, "run_times": {"this_property": ["r²SCAN+rVV10 single point with electric field gradients, 2 runs (8 atoms, spin-polarised): 7.0 min (784 k-points) and 8.2 min (1,620 k-points) on 16 vCPUs (Intel Xeon)."]}}